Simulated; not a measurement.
{"formula": "La5CdSi2", "space_group": "I4/mcm", "property": "Bader charges", "method": {"name": "r²SCAN, with Bader's analysis of the density", "program": "our DFT code", "known_error": "In our tests on over 100 crystals, our DFT code's and VASP's mean charges of an element differed by 0.01 e in the median, and by about 0.3 e at most, in perchlorates, where our DFT code's match a calculation with all the electrons."}, "notes": ["A Bader charge is not an oxidation state: in a salt it's usually smaller, and in an alloy it also counts how the atoms share the space.", "Our own script averages the atoms' charges, and gives any maximum of the density on a bond between two like atoms of a non-metal or metalloid to those atoms.", "Electrons between the atoms, as in an electride, count as an atom's unless the density has a maximum there."], "values": {"mean_charges_e": {"La": 1.04, "Cd": -1.89, "Si": -1.66}, "mean_basin_volumes_Å3": {"La": 28.6, "Cd": 41.5, "Si": 29.7}}, "structure": {"cell": {"a": 8.009, "c": 15.218}, "sites": [["La", "4c", 0, 0, 0], ["La", "16l", 0.1779, 0.6779, 0.1385], ["Cd", "4a", 0, 0, 0.25], ["Si", "8h", 0.3873, 0.8873, 0]], "relaxed_in": "r²SCAN", "starting_structure": "a calculated one from the Alexandria database"}, "ground_state": {"method": "r²SCAN", "program": "our DFT code", "energy_above_hull_meV_per_atom": 14, "magnetic_order": "none"}, "run_times": {"this_property": ["Our DFT code, r²SCAN single point with Bader charges (16 atoms, 200 k-points): 11 s on 16 vCPUs (AMD EPYC)."]}}